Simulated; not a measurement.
{"formula": "Mg5AgAu6", "space_group": "Immm", "property": "relaxed structure and formation energy", "method": {"name": "r²SCAN", "program": "dft", "known_error": "On alloys and other crystals with few anions or none in our tests, it missed measured formation enthalpies by 0.05 eV per atom and volumes by 1.5% on average. Its competing phases and elements may have used any of our builds. Put on one zero, their energies agreed within 0.13 meV per atom in nine of ten, but about one magnetic run in fifty ended in another state."}, "notes": ["A learned potential took the relaxation's first steps, and DFT finished it. No distortion of lower symmetry was looked for, except any that an order of spins or orbitals brings, so the crystal may be unstable against one.", "The values with spin–orbit coupling rest on a further run, with no atom moved. All the others leave it out.", "The hull is built from a list of measured and predicted phases of these elements, in the same method. Most of those were relaxed by a learned potential and then loosely by DFT, which in a few left the potential's cell as it was.", "In our tests the cohesive energies of 22 transition metals missed by 0.4 eV per atom on average, and a compound carries its elements' errors in proportion.", "The states at the Fermi level are averaged over about 0.1 eV.", "A label such as Mg1 counts that element's sites, in the structure's order.", "The formation energy is relative to hcp Mg, fcc Ag and fcc Au.", "Our list of phases has no other structure of this formula, so none was compared."], "structure": {"cell": {"a": 4.641, "b": 6.484, "c": 13.921}, "sites": [["Mg", "2a", 0, 0, 0], ["Mg", "4i", 0, 0, 0.3392], ["Mg", "4j", 0.5, 0, 0.1683], ["Ag", "2d", 0.5, 0, 0.5], ["Au", "4h", 0, 0.2632, 0.5], ["Au", "8l", 0, 0.244, 0.1712]], "relaxed_in": "r²SCAN", "before_relaxation": {"source": "a calculated one from the Alexandria database", "space_group": "Immm", "cell": {"a": 4.628, "b": 6.766, "c": 13.796}, "sites": [["Mg", "2a", 0, 0, 0], ["Mg", "4i", 0, 0, 0.3416], ["Mg", "4j", 0.5, 0, 0.1701], ["Ag", "2d", 0.5, 0, 0.5], ["Au", "4h", 0, 0.2678, 0.5], ["Au", "8l", 0, 0.2409, 0.1712]]}}, "values": {"formation_energy_eV_per_atom": -0.525, "energy_above_hull_meV_per_atom": 3, "cohesive_energy_eV_per_atom": 3.19, "band_gap_eV": 0.0, "states_at_fermi_level_per_eV_per_atom": 0.26, "unenhanced_sommerfeld_coefficient_mJ_per_K2_per_mol_of_atoms": 0.62, "density_g_per_cm3": 11.19, "volume_Å3_per_atom": 17.46, "magnetic_order": "none", "formation_energy_with_spin_orbit_eV_per_atom": -0.527, "band_gap_with_spin_orbit_eV": 0.0, "states_at_fermi_level_with_spin_orbit_per_eV_per_atom": 0.27, "dimensions_of_bonding": 3, "is_polar": false, "nearest_neighbours_Å": {"Mg–Au": 2.78, "Ag–Au": 2.88}, "neighbours": {"Mg1": "8 Au (4 at 2.78 and 4 at 2.86 Å), 2 Ag at 3.24 Å and 4 Mg at 3.30 Å", "Mg2": "8 Au (2 at 2.81, 2 at 2.82 and 4 at 2.86 Å), 2 Ag at 3.22 Å and 4 Mg (2 at 3.24 and 2 at 3.32 Å)", "Mg3": "8 Au (2 at 2.78, 2 at 2.80 and 4 at 2.81 Å) and 6 Mg (2 at 3.24, 2 at 3.30 and 2 at 3.32 Å)", "Ag": "8 Au (4 at 2.88 and 4 at 2.90 Å) and 6 Mg (4 at 3.22 and 2 at 3.24 Å)", "Au1": "6 Mg (2 at 2.78, 2 at 2.80 and 2 at 2.81 Å), 2 Ag at 2.88 Å and 6 Au (1 at 3.07, 4 at 3.33 and 1 at 3.41 Å)", "Au2": "7 Mg at 2.78 to 2.86 Å, 1 Ag at 2.90 Å and 6 Au at 3.16 to 3.33 Å"}, "lowest_mixture_of_other_formulas": [{"formula": "MgAu", "space_group": "Pm-3m", "share_of_atoms": 0.542, "formation_energy_eV_per_atom": -0.61, "structure_is_from": "the Materials Project"}, {"formula": "Mg2Au3", "space_group": "I4/mmm", "share_of_atoms": 0.365, "formation_energy_eV_per_atom": -0.533, "structure_is_from": "Alexandria"}, {"formula": "Ag8Au", "space_group": "I4/mmm", "share_of_atoms": 0.094, "formation_energy_eV_per_atom": -0.03, "structure_is_from": "Alexandria"}], "energy_above_that_mixture_meV_per_atom": 3}, "notes_on_the_results": {"notes": ["The relaxed crystal is itself among the listed phases, one from Alexandria.", "No lower state came from starting with parallel spins."]}, "run_times": {"relaxation_and_ground_state": ["The learned potential PET-MAD, first guess at the structure, which DFT may not use (12 atoms): 11 s on 4 vCPUs (AMD EPYC).", "r²SCAN single point, 4 runs (12 atoms): from 6 s (160 k-points, light settings) to 22 s (160 k-points, spin-polarised, light settings) on 4 vCPUs (AMD EPYC), summing to 67 s.", "r²SCAN single point (12 atoms, 432 k-points): 10 s on 16 vCPUs (AMD EPYC).", "r²SCAN relaxation, 2 runs (12 atoms, 7 steps): 13 s (192 k-points) and 23 s (432 k-points) on 16 vCPUs (AMD EPYC).", "r²SCAN single point with band energies (12 atoms, 192 k-points, bands at 175 k-points): 15 s on 16 vCPUs (AMD EPYC).", "r²SCAN single point with density of states (12 atoms, 135 k-points, 1,080-point k-mesh for the density of states): 15 s on 16 vCPUs (AMD EPYC).", "r²SCAN+SOC single point with density of states (12 atoms, 135 k-points, 1,080-point k-mesh for the density of states): 41 s on 16 vCPUs (Intel Xeon).", "Together these used 36 vCPU-minutes."]}}